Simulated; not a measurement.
{"formula": "MoPt3", "space_group": "Pmmn", "property": "optical response and colour of a metal", "method": {"name": "r²SCAN", "program": "dft", "known_error": "In our tests on 21 metals, its reflectance near 633 nm missed the measured one by 4 percentage points in the median, but by 19 to 28 in copper, TiN and AuAl₂, and in an earlier test by 38 in VN."}, "notes": ["The spectrum is that of independent particles, without local fields or spin–orbit coupling. The free electrons' damping isn't calculated, but taken as 0.1 eV. The transitions between bands are smeared by 0.1 eV, and their lifetimes, which would smooth peaks and dips, are left out.", "A reflectance is a flat surface's at normal incidence, and the colour is that of its mirror reflection in daylight. They and ε are means over polarisations. The film is free-standing and has that mean ε, and the sunlight is AM1.5G. The sphere is far smaller than the wavelength, and a value for a range is a mean over photon energy.", "The lowest plasmon is taken as the first energy at which ε₁ rises through zero with an ε₂ under 2, or under 5 if that zero is sharp."], "caution": "The crystal's structure or ground state is in some doubt; see the notes after the results.", "structure": {"origin_choice": 2, "cell": {"a": 4.566, "b": 5.484, "c": 4.854}, "sites": [["Mo", "2a", 0.25, 0.25, 0.1617], ["Pt", "2b", 0.25, 0.75, 0.1482], ["Pt", "4e", 0.25, 0.5006, 0.662]], "relaxed_in": "r²SCAN", "starting_structure": "a calculated one from the Alexandria database"}, "values": {"unscreened_plasma_energy_of_free_electrons_eV": 3.9, "least_unscreened_plasma_energy_over_polarisations_eV": 2.02, "polarisation_of_plasmon_and_onset": "along b", "lowest_plasmon_eV": null, "interband_onset_eV": null, "reflectance_percent": {"450 nm": 65, "550 nm": 66, "633 nm": 65, "650 nm": 65}, "permittivity_at_633_nm": {"ε1": 4.1, "ε2": 47}, "interband_ε2": {"0.5 eV": 58, "0.75 eV": 56, "1 eV": 57, "1.25 eV": 51, "1.5 eV": 51, "2 eV": 47, "3 eV": 29, "5 eV": 8.4}, "colour_CIELAB": {"L*": 85, "a*": 0, "b*": 0, "C*": 0}, "sunlight_absorbed_by_an_opaque_piece_percent": 34, "daylight_through_a_10_nm_film_percent": 8, "width_of_hyperbolic_range_eV": 0.01, "absorption_of_a_small_sphere_in_water_um2_per_um3": {"400 to 700 nm": 7.3, "700 to 1350 nm": 2.4}, "mean_interband_ε2_from_800_to_2500_nm": 55}, "ground_state": {"method": "r²SCAN", "program": "dft", "energy_above_hull_meV_per_atom": 18, "magnetic_order": "none"}, "notes_on_the_results": {"notes": ["The free electrons' plasma energy is 3.90 eV (3.1 along a, 5.6 along b and 2.0 along c). The plasmon is given for light polarised along b, where the crystal conducts best. That polarisation's ε₁ first rises through zero at 1.26 eV, but with an ε₂ of 46 that is too damped to count as a plasmon. That polarisation has no plasmon up to 24 eV.", "For light polarised along b, the ε₂ of the transitions between bands is already over 1 at 0.3 eV, the lowest energy that is looked at, so no onset is given.", "At 633 nm, by axis, ε is 0.14 + 44i along a, −0.78 + 38i along b and 13 + 59i along c. Depending on the polarisation, it reflects 66% along a, 64% along b and 67% along c, a contrast of 3 points.", "The absorption of a small sphere of it in water has no strong, clear peak between 0.5 and 5 eV, but rises to 58 μm² per μm³ by 5 eV. The sphere's plasmon needs ε₁ near −3.5 and a small ε₂.", "From 0.3 eV, the lowest energy that is looked at, to 1.26 eV, ε₁ is negative for one polarisation and positive for another, and that is the widest of several such stretches. But to count as hyperbolic it has to be larger in size than ε₂ in both, and no such range is 0.05 eV wide. Within that stretch it comes nearest at 0.45 eV, where ε is 45 + 67i along a, −100 + 95i along b and 50 + 49i along c.", "The remaining notes are on the crystal's structure and ground state.", "Learned potentials relaxed some other structures of this formula and put them higher, and DFT didn't calculate them, so one may still be lower."]}, "run_times": {"this_property": ["r²SCAN single point with independent-particle optics (8 atoms, 490 k-points, 245-point k-mesh for the optics, 148 bands, k·p interpolation between the k-points): 83 s on 4 vCPUs (AMD EPYC)."]}}